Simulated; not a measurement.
{"formula": "Tb2S3", "space_group": "Pnma", "property": "effective masses", "method": {"name": "r²SCAN without spin–orbit coupling or phonons, as the bare bands' conductivity masses, averaged over each edge's carriers at 300 K", "program": "Our DFT code and BoltzTraP2 26.3.1", "known_error": "We have no test with 4f electrons in the core, and in our tests against HSE06 with spin–orbit coupling, r²SCAN's mean masses were 8% off for the electrons of 12 semiconductors and 13% off for the holes of nine, which were mostly too light."}, "notes": ["A carrier's mass is the harmonic mean over directions.", "The distance to the next band is the least at one k-point, among the states within 0.1 eV of the edge.", "Real 4f levels, which are left out, can lie within the gap, and then take the place of a band edge.", "Coordinates of k are in the reciprocal axes of the conventional cell.", "The remaining notes are on the crystal's structure and ground state.", "Tb is calculated as trivalent, with its 4f electrons held in the core, so their moment and levels are left out. Its PAW file is pslibrary's, regenerated with an added f projector that was set by agreement with VASP."], "caution": "The crystal's structure or ground state is in some doubt; see the notes after the results.", "structure": {"cell": {"a": 7.329, "b": 3.901, "c": 15.232}, "sites": [["Tb", "4c", 0.1406, 0.25, 0.2046], ["Tb", "4c", 0.2659, 0.25, 0.9572], ["S", "4c", 0.0102, 0.25, 0.3924], ["S", "4c", 0.1508, 0.25, 0.7815], ["S", "4c", 0.3763, 0.25, 0.5677]], "relaxed_in": "r²SCAN", "starting_structure": "a calculated one from the Materials Project"}, "values": {"electron_mass_mₑ": 0.39, "electron_masses_by_direction_mₑ": {"along b": 0.36, "along c": 0.39, "along a": 0.42}, "electron_density_of_states_mass_mₑ": 0.38, "effective_density_of_conduction_states_at_300_K_per_cm3": 5.9e+18, "conduction_bottom_at": "Γ", "distance_to_the_next_conduction_band_eV": 0.64, "hole_mass_mₑ": 0.85, "hole_masses_by_direction_mₑ": {"along a": 0.61, "along c": 0.99, "along b": 1.1}, "hole_density_of_states_mass_mₑ": 2.1, "effective_density_of_valence_states_at_300_K_per_cm3": 7.9e+19, "valence_top_at": "near k = (0.42, 0, 0)", "distance_to_the_next_valence_band_eV": 0.0}, "ground_state": {"method": "r²SCAN", "program": "our DFT code", "energy_above_hull_meV_per_atom": 5, "magnetic_order_without_4f_moments": "none"}, "notes_on_the_results": {"notes": ["The remaining notes are on the crystal's structure and ground state.", "The crystal lies 5 meV per atom above another structure of this formula, one from the Materials Project in space group Pnma too but with its atoms arranged differently.", "At its size, the gap in r²SCAN is typically 20 to 40% too narrow, by our tests, and can be under half the real one."]}, "run_times": {"this_property": ["Our DFT code, r²SCAN single point with band energies, 6 runs (20 atoms, 24 k-points): from 13 s (bands at 32 k-points) to 54 s (bands at 320 k-points) on 16 vCPUs (AMD EPYC), summing to 3.1 min.", "BoltzTraP2, band interpolation and Boltzmann transport (20 atoms, 8 bands, 598 irreducible k-points): 9 s on 4 vCPUs (Intel Xeon).", "Together these used 50 vCPU-minutes."]}}